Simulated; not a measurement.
{"formula": "Sc2Se3", "space_group": "P-1", "property": "electric field gradients and quadrupole couplings", "method": {"name": "r²SCAN", "program": "dft", "known_error": "In our tests on 74 crystals, 83 quadrupole couplings of various elements lay typically 10% from the measured ones, and within 25% four times in five, though small ones can be far off."}, "notes": ["The gradients are for atoms at rest. Vzz is the tensor's principal value of largest size. A coupling is the size of eQVzz/h, for the isotope's tabulated quadrupole moment Q (Stone, IAEA, INDC(NDS)-0833, 2021). A site's number counts its element's sites in the structure's order.", "The remaining notes are on the crystal's structure and ground state.", "The gap in r²SCAN is typically 20 to 30% too narrow, by our tests."], "caution": "Some of these results are doubtful; see the notes after them.", "structure": {"cell": {"a": 6.676, "b": 6.679, "c": 12.823, "alpha": 94.93, "beta": 94.99, "gamma": 120.01}, "sites": [["Sc", "1a", 0, 0, 0], ["Sc", "1h", 0.5, 0.5, 0.5], ["Sc", "2i", 0.0821, 0.7482, 0.2461], ["Sc", "2i", 0.172, 0.8389, 0.5165], ["Sc", "2i", 0.3324, 0.6661, 0], ["Se", "2i", 0.0407, 0.3794, 0.1235], ["Se", "2i", 0.1358, 0.1169, 0.3785], ["Se", "2i", 0.198, 0.5216, 0.6213], ["Se", "2i", 0.2875, 0.2924, 0.8784], ["Se", "2i", 0.3688, 0.0352, 0.1216], ["Se", "2i", 0.441, 0.7837, 0.3787]], "relaxed_in": "r²SCAN", "starting_structure": "a guess, made by putting other elements into another crystal's structure, and relaxing or resizing it with learned potentials"}, "values": {"sites": {"Sc1": {"Vzz_1e21_V_per_m2": 2.69, "asymmetry": 0.04, "Vzz_axis": "towards a neighbouring Se", "isotope": "45Sc", "quadrupole_coupling_size_MHz": 14.3, "highest_NQR_line_MHz": 3.06}, "Sc2": {"Vzz_1e21_V_per_m2": -0.44, "asymmetry": 0.06, "Vzz_axis": "at 53° to its shortest bond (to Se)", "isotope": "45Sc", "quadrupole_coupling_size_MHz": 2.35, "highest_NQR_line_MHz": 0.504}, "Sc3": {"Vzz_1e21_V_per_m2": -0.59, "asymmetry": 0.26, "Vzz_axis": "at 48° to its shortest bond (to Se)", "isotope": "45Sc", "quadrupole_coupling_size_MHz": 3.13, "highest_NQR_line_MHz": 0.665}, "Sc4": {"Vzz_1e21_V_per_m2": -0.119, "asymmetry": 0.07, "Vzz_axis": "at 58° to its shortest bond (to Se)", "isotope": "45Sc", "quadrupole_coupling_size_MHz": 0.631, "highest_NQR_line_MHz": 0.135}, "Sc5": {"Vzz_1e21_V_per_m2": -1.32, "asymmetry": 0.09, "Vzz_axis": "towards a neighbouring Se", "isotope": "45Sc", "quadrupole_coupling_size_MHz": 7.03, "highest_NQR_line_MHz": 1.5}, "Se1": {"Vzz_1e21_V_per_m2": 3.16, "asymmetry": 0.58}, "Se2": {"Vzz_1e21_V_per_m2": -4.14, "asymmetry": 0.93}, "Se3": {"Vzz_1e21_V_per_m2": -4.14, "asymmetry": 0.92}, "Se4": {"Vzz_1e21_V_per_m2": 3.42, "asymmetry": 0.13}, "Se5": {"Vzz_1e21_V_per_m2": 3.41, "asymmetry": 0.12}, "Se6": {"Vzz_1e21_V_per_m2": -4.19, "asymmetry": 0.9}}}, "ground_state": {"method": "r²SCAN", "program": "dft", "energy_above_hull_meV_per_atom": 9, "magnetic_order": "none"}, "notes_on_the_results": {"notes": ["Where the asymmetry is near 1, Vzz's sign and axis say little.", "The remaining notes are on the crystal's structure and ground state.", "The crystal lies 9 meV per atom above another structure of this formula, one from the Materials Project in space group Fddd."]}, "run_times": {"this_property": ["r²SCAN single point with electric field gradients (20 atoms, 96 k-points): 24 s on 16 vCPUs (AMD EPYC)."]}}